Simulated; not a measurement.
{"fragment": "SiH3", "formula": "SiH3", "covered_by": "CH3*, 8 in the cell, or 7.6 a nm²", "face": "δ-Ni₂Si(100)", "about": "Part of a network of reactions for the thermal atomic layer deposition of Ni2Si on itself. The slab was cut from the crystal at rev-vdW-DF2's lattice (a = 5.016, b = 3.715, c = 7.040 Å), and is 6.9 Å thick, with its lowest 44% of atoms held and Ni outermost. In rev-vdW-DF2 it had the lowest surface energy, by only 1 to 3%, of 57 endings of 9 low-index faces that aren't polar, each in its smallest cell, at chemical potentials midway between those of the film's equilibria with its two neighbouring solids. In rev-vdW-DF2's tests of this slab with Cl, CO and an adatom, a finer k-mesh than the energies' moved an energy of adsorption by up to 0.007 eV (0.5%), a wider cell (where the site was the same) by 0.009 eV (0.7%), and more held layers by 0.07 eV (5.0%), where the percentages are of those energies' mean size. The film is taken to be this form of the crystal, though it may grow in another, or be amorphous.", "method": "Plane-wave PAW DFT in our DFT code. rev-vdW-DF2 made the structures and vibrations, from starts that learned potentials proposed, and r²SCAN+rVV10, optB88-vdW and RPBE are single points on those structures. optB88-vdW is close kin to rev-vdW-DF2, so their agreement shows little. RPBE has no dispersion, so it binds large fragments too weakly, to the slab and to each other. A star marks what is adsorbed. Energies are electronic, with no zero-point energy unless they say so. PET-MAD ran with D3 dispersion. The slab is Ni48Si24, with its lowest 32 atoms held, in a cell of 1.05 nm² by 22.5 Å, with a dipole correction. Its k-mesh is 2×2 shifted for structures and 3×3 for energies, which are extrapolated from a Gaussian smearing of 0.2 eV. Each energy had a search for lower electronic states. rev-vdW-DF2's also tested for a magnet, and the other methods have spin only where it found one. In a bond or a structure the slab's atoms are marked (s) and the layer's (l), and z is from the slab's highest atom under the layer alone. Atoms count as bonded within 1.22 times the sum of their covalent radii plus 0.1 Å, and hollows of different stacking aren't told apart. Wavenumbers are with the slab held still, so by the reduced mass the stretch of a bond to one of its atoms is too low, by up to about half where that atom is much the lighter. The layer is held still too, so the stretch of a heavy atom's bond to one of its light atoms can be several times too low. The layer's copies are spectators, and whatever the equation names is added to them. Every structure has that same count, which stay whole on the slab but are arranged anew, and its energy is taken against the layer alone, as its own search arranged it, which needn't be the lowest way. What is added can squeeze the spectators into the rest of a small cell, which can cost more than on a wide face at this coverage. Only a metal atom that is added, bare or in a complex, may bond to spectators, and not if one of its ligands is their like. Any other bond to one counts as another species, and so as another step. Whether such a layer would form, or last at a process's temperature, isn't tested here.", "the_layer_alone_in_rev-vdW-DF2": {"copies_by_their_bonds": {"C to 1 Ni and 1 Si": 4, "C to 2 Ni": 2, "C to 1 Ni": 2}}, "known_errors": ["Against 9 binding energies of H, O and small molecules on Ru, Rh and Ir, derived from measurements, the mean absolute error was 0.33 eV (29% of the mean size) in rev-vdW-DF2, 0.49 (43%) in r²SCAN+rVV10, 0.33 (29%) in optB88-vdW and 0.29 (25%) in RPBE. In rev-vdW-DF2, all of them were too strong. RPBE's error is mostly that of NH₃ and two alkanes, which it binds too weakly or not at all. In rev-vdW-DF2, 7 differences between them of over 0.2 eV (0.61 on average) were 25% off, and 100% had the right sign. So rev-vdW-DF2 missed our pass mark (0.2 eV and 25%, with differences under 50% off and 85% right in sign). Trends between faces are barely tested. No measured case had a halogen, a precursor or a large ligand, or was on Mo or a compound.", "That check is of clean faces. Among spectators only two values were checked, water's binding among O on Ru and CO's barrier to burning among O on Rh (with 0.44 of a layer, against the measured 0.5), and the mean absolute error was 0.18 eV (20% of the mean size) in rev-vdW-DF2, 0.33 (37%) in r²SCAN+rVV10, 0.18 (21%) in optB88-vdW and 0.27 (30%) in RPBE. These are too few for a pass.", "A lower arrangement may exist. A fragment that is no step's reactant has seldom had such a start.", "Of 161 random states and tops on covered faces, a search twice as long from another seed found one lower by over 0.1 eV for 29 (18%), by 1.12 eV at most, and only a higher one for 25. It found one for 1 of the 2 that had none.", "In 14 random cases with no spin in the narrower cells, VASP's r²SCAN+rVV10 gave the saddles' heights over their two ends within 0.008 eV of this program's on average (1.0% of their mean size), and 0.04 eV at worst."], "search": "The learned potential PET-MAD relaxed 64 starts, and then 32 changes to the lowest. Some were set aside, as it bonded to a spectator (7 starts); a spectator broke up (4 starts); a spectator rose out of contact with the slab (2 starts). Another learned potential relaxed the lowest again. DFT relaxed 3 of the proposed structures.", "reaction": "SiH4(g) → SiH3* + 0.5 H2(g)", "its_energy_eV": {"covered": {"rev-vdW-DF2": -0.22, "r²SCAN+rVV10": -0.42, "optB88-vdW": -0.1, "RPBE": 0.76, "range": "1.18 eV, 315% of their mean size (0.32 eV without RPBE)", "signs": "differ, but only by RPBE's"}, "clean": {"rev-vdW-DF2": -1.87, "r²SCAN+rVV10": -2.19, "optB88-vdW": -1.64, "RPBE": -1.3}}, "rise_from_the_clean_face_eV": {"rev-vdW-DF2": 1.65, "r²SCAN+rVV10": 1.78, "optB88-vdW": 1.54, "RPBE": 2.05, "range": "0.51 eV, 29% of their mean size (0.24 eV without RPBE)", "signs": "agree"}, "in_rev-vdW-DF2": {"bonded": "Si to 2 Ni and 1 Si; H to 1 Ni", "bonded_on_the_clean_face": "Si to 3 Ni; H to 1 Ni (×2)", "bonds_to_the_slab_Å": {"Si1–Ni(s)": [2.24, 2.4], "Si1–Si(s)": [2.91], "H2–Ni(s)": [1.55]}, "own_bonds_Å": {"Si1–H2": 1.71, "Si1–H3": 1.5, "Si1–H4": 1.5}, "bader_charge_e": 0.2, "bader_charges_e": {"Si1": 1.95, "H2": -0.47, "H3": -0.64, "H4": -0.64}, "work_function_eV": {"the_layer_alone": 4.36, "with_it": 4.44}, "wavenumbers_cm-1": "177 211 282 502 633 744 858 918 1143 1688 2100 2104", "to_the_nearest_spectators_Å": ["H3–H(l) 2.07", "Si1–C(l) 2.50", "H2–C(l) 2.58"], "structure_Å": "Si1 0.00 0.00 1.50; H2 0.86 -1.47 1.38; H3 -0.93 -0.74 2.41; H4 0.96 0.73 2.39; Si(s) 1.03 0.96 -1.05; Ni(s) 1.49 -1.14 0.01; Ni(s) -1.12 1.28 0.03; H(l) -2.58 -1.62 1.52; C(l) -1.59 1.88 1.91; C(l) -0.47 -3.66 1.06"}, "run_times": ["a search for a fragment's layers with the learned potential PET-MAD (128 atoms): 4,449 s on 16 vCPUs (AMD EPYC).", "anneals by molecular dynamics, and relaxations with a learned potential, and not DFT (104 atoms): 88 s on one shared H100.", "relaxations with a learned potential, and not DFT, 2 runs (104 to 108 atoms): 2 to 3 s each on one shared H100.", "rev-vdW-DF2 relaxation of a slab in our DFT code, 8 runs (104 to 108 atoms): 66 to 616 s each on 16 vCPUs (AMD EPYC, Intel Xeon).", "rev-vdW-DF2 single point on a slab in our DFT code, with a search for lower electronic states, 4 runs (104 to 108 atoms): 40 to 611 s each on 16 vCPUs (AMD EPYC, Intel Xeon).", "a search for a fragment's poses with the learned potential PET-MAD (76 atoms): 239 s on 16 vCPUs (AMD EPYC).", "a search for a fragment's poses among spectators with the learned potential PET-MAD (108 atoms): 542 s on 16 vCPUs (AMD EPYC).", "r²SCAN+rVV10 single point on a slab in our DFT code, with a search for lower electronic states, 2 runs (104 to 108 atoms): 223 to 300 s each on 16 vCPUs (AMD EPYC, Intel Xeon).", "optB88-vdW single point on a slab in our DFT code, with a search for lower electronic states, 2 runs (104 to 108 atoms): 74 to 92 s each on 16 vCPUs (AMD EPYC, Intel Xeon).", "RPBE single point on a slab in our DFT code, with a search for lower electronic states, 2 runs (104 to 108 atoms): 32 to 50 s each on 16 vCPUs (AMD EPYC).", "rev-vdW-DF2 force constants of an adsorbate by finite differences in our DFT code (108 atoms): 252 s on 16 vCPUs (AMD EPYC)."]}